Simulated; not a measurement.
{"formula": "Ca2Pt3ZnGa4", "space_group": "P-4m2", "property": "plasma frequency and Fermi velocity", "method": {"name": "r²SCAN", "program": "The DFT code and BoltzTraP2 26.3.1", "known_error": "In our tests on 28 metals, its plasma frequencies missed the measured ones by 13% in the median and were mostly too high, most of all in the magnets Fe and FeSn, at 1.7 and 2.6 times the measured."}, "notes": ["BoltzTraP2 interpolated the bands from 702 irreducible k-points. The sums over the Fermi surface are at 300 K, without spin–orbit coupling. The plasma frequency is Drude's, unscreened. All electrons are taken to have one mean free path λ, which isn't calculated. Correlations that make electrons heavier are left out."], "structure": {"cell": {"a": 4.174, "c": 10.751}, "sites": [["Ca", "2g", 0, 0.5, 0.2509], ["Pt", "1a", 0, 0, 0], ["Pt", "2g", 0, 0.5, 0.634], ["Zn", "1b", 0.5, 0.5, 0], ["Ga", "1c", 0.5, 0.5, 0.5], ["Ga", "1d", 0, 0, 0.5], ["Ga", "2g", 0, 0.5, 0.8654]], "relaxed_in": "r²SCAN", "starting_structure": "a calculated one from the Alexandria database"}, "values": {"plasma_frequency_eV": 5.13, "rms_fermi_velocity_1e5_m_per_s": 6.47, "resistivity_times_mean_free_path_1e-16_ohm_m2": 12.5, "lowest_plasma_frequency_eV": 3.42, "highest_plasma_frequency_eV": 5.8, "resistivity_times_mean_free_path_along_best_axis_1e-16_ohm_m2": 9.74, "resistivity_times_mean_free_path_along_worst_axis_1e-16_ohm_m2": 29.1}, "ground_state": {"method": "r²SCAN", "program": "dft", "energy_above_hull_meV_per_atom": 25, "magnetic_order": "none"}, "notes_on_the_results": {"notes": ["The plasma frequency is 5.80 eV in the ab plane and 3.42 along c, with a root mean square of 5.13. On their own k-mesh, these sums have 0.45 states per eV and atom at the Fermi level.", "The resistivity times λ is 9.74 × 10⁻¹⁶ Ω m² in the ab plane and 29.1 along c, with a harmonic mean of 12.5."]}, "run_times": {"this_property": ["r²SCAN single point with band energies (10 atoms, 256 k-points, bands at 50 k-points): 26 s on 4 vCPUs (AMD EPYC).", "r²SCAN single point with band energies, 6 runs (10 atoms, 256 k-points): from 15 s (bands at 126 k-points) to 54 s (bands at 320 k-points) on 16 vCPUs (AMD EPYC), summing to 2.9 min.", "BoltzTraP2, band interpolation and Boltzmann transport, 4 runs (10 atoms): from 9 s (9 bands, 50 irreducible k-points) to 12 s (10 bands, 702 irreducible k-points) on 4 vCPUs (AMD EPYC), summing to 40 s.", "Together these used 51 vCPU-minutes."]}}